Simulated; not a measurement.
{"formula": "BaIrIn4", "space_group": "Pmma", "property": "surface energy and work function", "of": {"face": "(1 0 0)", "terminations": ["In, with In at 0.61 Å and BaIrIn at 2.18 Å beneath it as cut", "In, with BaIrIn at 1.57 Å beneath it as cut"]}, "method": {"name": "r²SCAN on a slab", "program": "dft", "known_error": "In our r²SCAN tests, work functions were 0.2 eV too low on average and up to 0.7 (37 faces of 16 crystals), and five elements' mean surface energies within 21% of measurement; compounds' are untested."}, "notes": ["The surface stress is rough: in our test on one face of a metal, it went from 0.8 to 1.9 N/m with the mesh and the thickness.", "The cut breaks 19.8 In–In (3.13 to 3.51 Å), 14.1 Ba–In (3.64 to 3.84 Å) and 2.8 Ir–In (2.61 Å) bonds per nm², for the two new faces together.", "The slab's two sides differ, so its energy and stress are their means, and any pair of numbers is in the order of the terminations.", "The slab is bare and stoichiometric. A learned potential (PET-OMat) chose its cut and starting positions, from which r²SCAN relaxed it, with its middle held. A reconstruction may have been missed, and no other thickness was tried.", "The values leave out spin–orbit coupling."], "structure": {"cell": {"a": 8.705, "b": 4.416, "c": 8.006}, "sites": [["Ba", "2e", 0.25, 0, 0.395], ["Ir", "2e", 0.25, 0, 0.8191], ["In", "2a", 0, 0, 0], ["In", "2f", 0.25, 0.5, 0.0567], ["In", "4j", 0.0695, 0.5, 0.7055]], "relaxed_in": "r²SCAN", "starting_structure": "a measured one from the Crystallography Open Database", "slab": {"atoms": 24, "thickness_A": 17.4, "surface_cell": {"a": 4.42, "b": 8.01, "gamma": 90.0}}}, "values": {"mean_surface_energy_J_per_m2": 0.95, "work_function_eV": [4.15, 3.72], "mean_tensile_surface_stress_averaged_over_directions_N_per_m": -0.1, "outer_atoms_move_out_from_slab_middle_A": [{"In": 0.04}, {"In": -0.18}]}, "ground_state": {"method": "r²SCAN", "program": "dft", "energy_above_hull_meV_per_atom": 2, "magnetic_order": "none"}, "notes_on_the_results": {"notes": ["Another cut of this face gives 0.94 J/m²."]}, "run_times": {"this_property": ["The learned potential PET-OMat, first guess at the structure, which DFT may not use (12 atoms): 9 s on 4 vCPUs (AMD EPYC).", "The learned potential PET-OMat, screening and relaxations of candidate slabs, 3 runs (at most 112 atoms): from 57 s (1 face) to 4.0 min (13 faces) on 16 vCPUs, summing to 6.0 min.", "r²SCAN relaxation in a fixed cell, 5 runs (cell with vacuum): from 34 s (24 atoms, 45 k-points, 4 steps) to 4.1 min (24 atoms, 36 k-points, 6 steps) on 16 vCPUs, summing to 9.9 min.", "r²SCAN single point, 10 runs: from 21 s (12 atoms, 819 k-points) to 3.7 min (48 atoms, 52 k-points, cell with vacuum) on 16 vCPUs, summing to 13 min.", "Together these used 7.7 vCPU-hours.", "These runs were for 5 cuts of its faces together."]}}